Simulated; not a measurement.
{"guest": "Br", "face": "RhAl(110)", "about": "Br in place of Al, from the face inwards. That bears on whether it gathers at the face of a growing film of RhAl, or is buried in it. The face was cut from the crystal with a = 2.99 Å, with Al and Rh outermost.", "method": "Plane-wave PAW DFT in VASP 6.6.1, with its usual datasets at 450 eV. rev-vdW-DF2 made the structures, from the proposals of the learned potential PET-MAD. RPBE, BEEF-vdW and r²SCAN+rVV10 are single points on those, with all lengths scaled to each one's own lattice. The face is an ideal one, in a small cell with no other defect, and energies are electronic unless they say otherwise. The slab is Al36Rh36, 10.7 Å thick with its lowest 24 atoms held, in a cell of 0.76 nm² by 24.1 Å. Its k-mesh is 3×3 for structures and 4×4 shifted for energies, which are extrapolated from a Gaussian smearing of 0.2 eV, and have a dipole correction. The slab's runs have no spin, and each state was tested for a magnet from one start in rev-vdW-DF2. Against rev-vdW-DF2's, lengths are +1.1% in RPBE, +0.7% in BEEF-vdW, -0.5% in r²SCAN+rVV10. The guest is counted from HBr less ½ H2, in the gas, and the atom that it replaces from solid Al, which needn't be in equilibrium with this compound.", "search": "One Al atom was replaced in each of 3 of its planes. At each site, PET-MAD relaxed 32 starts up to 1.5 Å off the site, and DFT the lowest one or two that stayed within 2.4 Å of it and left the other atoms on theirs. Any structure in which whole planes of the film had slid was set aside, even if lower, since these values are for the unfaulted film. The guest may be lower between the atoms, on top of the face, or where a neighbour has filled the site, none of which is sought here, and nor is any barrier.", "known_errors": ["Our check against measurements, mostly quoted ones, had only lone atoms in pure metals, with no halogen and only two on a lattice site. It added the interstitials' zero-point energies. For the deepest H's energy against the enthalpy of solution in the bulk, in 14 cases (H), rev-vdW-DF2 was off by a mean 0.11 eV (24% of their mean size), and by 21% in the changes between them, which met our mark. The first figure is 42% in RPBE, 52% in BEEF-vdW and 23% in r²SCAN+rVV10. For the face's state against the deepest, beside the enthalpy of segregation, in 15 cases (C, S, Si and H), rev-vdW-DF2 was off by a mean 0.29 eV (23% of their mean size), and by 56% in the changes between them, which missed our mark. The first figure is 25% in RPBE, 25% in BEEF-vdW and 30% in r²SCAN+rVV10. Those on a lattice site were off by 0.70 eV (50%) and 0.75 eV (79%), against measurements that we had marked beforehand as weak.", "In random samples, the differences between a case's states and tops moved by a mean 0.01 eV (1% of their mean size) and at most 0.10 eV, in 174 cases, with two more k-points each way in rev-vdW-DF2. Lone atoms' formation energies then moved by a mean 0.01 eV (1% of their mean size) and at most 0.14 eV, in 171 cases. The Bader charges' grid wasn't tested.", "Our DFT code, a second code with its own datasets, differed on the energies between states and tops by a mean 0.02 eV (1% of their mean size) and at most 0.14 eV, in 122 cases, and in r²SCAN+rVV10 by a mean 0.02 eV (1% of their mean size) and at most 0.15 eV, in 122 cases. It didn't repeat the formation energies.", "On lattice sites, a larger slab moved those differences in rev-vdW-DF2 by a mean 0.11 eV (13% of their mean size) and at most 0.53 eV, in 18 cases, and the formation energies by a mean 0.09 eV (5% of their mean size) and at most 0.59 eV, in 20 cases.", "Between the atoms, a larger slab moved those differences in rev-vdW-DF2 by a mean 0.08 eV (4% of their mean size) and at most 0.37 eV, in 9 cases, and the formation energies by a mean 0.05 eV (4% of their mean size) and at most 0.20 eV, in 9 cases.", "With three times the starts, on the same potential, 1 of 119 states and 1 of 15 tops were new or over 0.05 eV lower."], "sites": [{"site_under_the_outermost_atoms_Å": 0.0, "the_guest_lies": "beside or over the vacancy, rather than in it", "formation_energy_eV": {"rev-vdW-DF2": 1.06, "RPBE": 1.34, "BEEF-vdW": 0.98, "r²SCAN+rVV10": 1.07, "range": "0.36 eV, 32% of their mean size", "signs": "agree"}, "energy_over_that_at_4.3_Å_eV": {"rev-vdW-DF2": -4.79, "RPBE": -5.06, "BEEF-vdW": -5.1, "r²SCAN+rVV10": -5.68, "range": "0.89 eV, 17% of their mean size", "signs": "agree"}, "in_rev-vdW-DF2": {"move_off_the_site_Å": 1.75, "height_over_the_clean_face's_outermost_atoms_Å": 1.42, "nearest_neighbours_Å": {"Al": [2.53], "Rh": [2.71, 2.72]}, "bader_charge_e": -0.51, "largest_move_of_a_film_atom_Å": 0.13, "it_and_its_neighbours_Å": "Br 0.00 0.00 1.42; Al 0.69 -1.89 -0.12; Rh -1.87 -1.12 -0.19; Rh 2.17 0.32 -0.20"}}, {"site_under_the_outermost_atoms_Å": 2.2, "the_guest_lies": "in the site", "formation_energy_eV": {"rev-vdW-DF2": 5.27, "RPBE": 5.9, "BEEF-vdW": 5.59, "r²SCAN+rVV10": 6.03, "range": "0.76 eV, 13% of their mean size", "signs": "agree"}, "energy_over_that_at_4.3_Å_eV": {"rev-vdW-DF2": -0.58, "RPBE": -0.5, "BEEF-vdW": -0.49, "r²SCAN+rVV10": -0.72, "range": "0.23 eV, 40% of their mean size", "signs": "agree"}, "in_rev-vdW-DF2": {"move_off_the_site_Å": 0.31, "height_over_the_clean_face's_outermost_atoms_Å": -1.88, "nearest_neighbours_Å": {"Rh": [2.39, 2.39, 2.65, 2.65, 2.65, 2.65]}, "bader_charge_e": -0.15, "largest_move_of_a_film_atom_Å": 0.21, "it_and_its_neighbours_Å": "Br 0.00 0.00 -1.88; Rh -0.53 1.52 -0.10; Rh 0.54 -1.51 -0.10; Rh -2.52 0.73 -2.23; Rh -1.50 -2.15 -2.24; Rh 1.50 2.15 -2.24; Rh 2.52 -0.73 -2.23"}}, {"site_under_the_outermost_atoms_Å": 4.3, "the_guest_lies": "in the site", "formation_energy_eV": {"rev-vdW-DF2": 5.84, "RPBE": 6.4, "BEEF-vdW": 6.08, "r²SCAN+rVV10": 6.75, "range": "0.91 eV, 15% of their mean size", "signs": "agree"}, "in_rev-vdW-DF2": {"move_off_the_site_Å": 0.07, "height_over_the_clean_face's_outermost_atoms_Å": -4.24, "nearest_neighbours_Å": {"Rh": [2.58, 2.59, 2.65, 2.65, 2.65, 2.65, 2.71, 2.71], "Al": [3.02, 3.02, 3.04, 3.04, 3.06, 3.06]}, "bader_charge_e": -0.18, "largest_move_of_a_film_atom_Å": 0.1, "it_and_its_neighbours_Å": "Br 0.00 0.00 -4.24; Rh -0.51 1.44 -2.16; Rh 0.51 -1.44 -2.16; Rh -2.55 0.72 -4.30; Rh 2.55 -0.72 -4.30; Rh -1.53 -2.17 -4.29; Rh 1.53 2.17 -4.29; Rh 0.51 -1.45 -6.47; Rh -0.51 1.45 -6.47; Al -1.01 2.85 -4.28; Al 1.01 -2.85 -4.28; Al 2.02 0.72 -2.09; Al -2.02 -0.72 -2.09; Al 2.00 0.71 -6.44; Al -2.00 -0.71 -6.44"}}], "run_times": ["a search with the learned potential PET-MAD, 4 runs (72 atoms): 47 to 78 s each on 16 vCPUs (AMD EPYC, Intel Xeon).", "rev-vdW-DF2 single point on a slab in our DFT code, 4 runs (72 atoms): 50 to 89 s each on 16 vCPUs (Intel Xeon).", "r²SCAN+rVV10 single point on a slab in our DFT code, 4 runs (72 atoms): 173 to 323 s each on 16 vCPUs (Intel Xeon)."]}